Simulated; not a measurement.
{"formula": "La2ScPt2", "space_group": "P4/mbm", "property": "electric field gradients and quadrupole couplings", "method": {"name": "r²SCAN", "program": "dft", "known_error": "These runs use the DFT code's usual PAW data, as the ground state did."}, "notes": ["The gradients are for atoms at rest. Vzz is the tensor's principal value of largest size. A coupling is the size of eQVzz/h, for the isotope's tabulated quadrupole moment Q (Stone, IAEA, INDC(NDS)-0833, 2021).", "Spin–orbit coupling is left out, which can move the gradients at and beside Pt. In our tests it moved some heavy elements' by next to nothing, and Bi's in Bi₂Se₃ by over half.", "We haven't compared a gradient at Pt with measurement, so the known error doesn't cover it.", "The gradients are those of the magnetic state, whose order, uneven filling of the orbitals or slight distortion can give a site a gradient or an asymmetry that the structure's symmetry forbids. Where it makes a site's atoms differ, the largest is given. An NQR line leaves out the hyperfine field of that order, which would split it."], "caution": "Some of these results are doubtful; see the notes after them.", "values": {"sites": {"La": {"Vzz_1e21_V_per_m2": -8.79, "asymmetry": 0.11, "isotope": "139La", "quadrupole_coupling_size_MHz": 43.8, "highest_NQR_line_MHz": 9.37}, "Sc": {"Vzz_1e21_V_per_m2": 2.75, "asymmetry": 0.0, "isotope": "45Sc", "quadrupole_coupling_size_MHz": 14.6, "highest_NQR_line_MHz": 3.14}, "Pt": {"Vzz_1e21_V_per_m2": 16.2, "asymmetry": 0.93, "Vzz_axis": "along c"}}}, "structure": {"cell": {"a": 7.707, "c": 4.196}, "sites": [["La", "4g", 0.168, 0.668, 0], ["Sc", "2b", 0, 0, 0.5], ["Pt", "4h", 0.3595, 0.8595, 0.5]], "relaxed_in": "r²SCAN", "starting_structure": "a calculated one from the Alexandria database"}, "ground_state": {"method": "r²SCAN", "program": "dft", "energy_above_hull_meV_per_atom": 84, "magnetic_order": "ferromagnetic", "kind_of_order_is_decided_in_this_method": false}, "notes_on_the_results": {"notes": ["By Löwdin's projections in the DFT code, Pt's d orbitals hold 9.03 electrons, and dxy + dx²−y² − (dxz + dyz)/2 − dz² is +0.01, with z along the axis of Vzz. These counts move charge from anions to cations, so they compare only between sites with like neighbours, and to about 0.03 electron. A positive imbalance makes Vzz more positive, but uneven p orbitals, which aren't counted, often outweigh it.", "The gradient at Pt is what is left of large parts that cancel.", "At La and Sc, a coarser mesh of k-points may change the gradient by up to a quarter, or by 0.04 × 10²¹ V/m² where it is small.", "Where the asymmetry is near 1, Vzz's sign and axis say little.", "The remaining notes are on the crystal's structure and ground state.", "The magnetic order is undecided, since the lowest states are too close to rank with confidence. DFT often gives a metal weak moments that the real one lacks, so this one's may not be real.", "We don't give the band gap with spin–orbit coupling, which is in doubt."]}, "run_times": {"this_property": ["r²SCAN single point with electric field gradients (10 atoms, 1,620 k-points, spin-polarised): 1.8 min on 16 vCPUs (Intel Xeon).", "r²SCAN single point with electric field gradients on a coarser k-mesh as a check (10 atoms, 720 k-points, spin-polarised): 4.2 min on 4 vCPUs (Intel Xeon).", "r²SCAN single point (10 atoms, 350 k-points, spin-polarised): 39 s on 16 vCPUs (AMD EPYC).", "Together these used 56 vCPU-minutes."]}}